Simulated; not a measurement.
{"formula": "ScNiPdZn", "space_group": "F-43m", "property": "relaxed structure and formation energy", "method": {"name": "r²SCAN", "program": "dft", "known_error": "On alloys and other crystals with few anions or none in our tests, it missed measured formation enthalpies by 0.05 eV per atom and volumes by 1.5% on average. Its competing phases and elements may have used any of our builds. Put on one zero, their energies agreed within 0.13 meV per atom in nine of ten, but about one magnetic run in fifty ended in another state."}, "notes": ["A learned potential took the relaxation's first steps, and DFT finished it. No distortion of lower symmetry was looked for, except any that an order of spins or orbitals brings, so the crystal may be unstable against one.", "The hull is built from a list of measured and predicted phases of these elements, in the same method. Most of those were relaxed by a learned potential and then loosely by DFT, which in a few left the potential's cell as it was.", "In our tests the cohesive energies of 22 transition metals missed by 0.4 eV per atom on average, and a compound carries its elements' errors in proportion.", "The states at the Fermi level are averaged over about 0.1 eV.", "Our list of phases has no other structure of this formula, so none was compared."], "structure": {"cell": {"a": 6.165}, "sites": [["Sc", "4a", 0, 0, 0], ["Ni", "4c", 0.25, 0.25, 0.25], ["Pd", "4d", 0.75, 0.75, 0.75], ["Zn", "4b", 0.5, 0.5, 0.5]], "relaxed_in": "r²SCAN", "before_relaxation": {"source": "a calculated one from the Open Quantum Materials Database", "space_group": "F-43m", "cell": {"a": 6.224}, "sites": [["Sc", "4a", 0, 0, 0], ["Ni", "4c", 0.25, 0.25, 0.25], ["Pd", "4d", 0.75, 0.75, 0.75], ["Zn", "4b", 0.5, 0.5, 0.5]]}}, "values": {"formation_energy_eV_per_atom": -0.566, "energy_above_hull_meV_per_atom": 61, "cohesive_energy_eV_per_atom": 4.13, "band_gap_eV": 0.0, "states_at_fermi_level_per_eV_per_atom": 0.63, "unenhanced_sommerfeld_coefficient_mJ_per_K2_per_mol_of_atoms": 1.48, "density_g_per_cm3": 7.81, "volume_Å3_per_atom": 14.65, "magnetic_order": "none", "dimensions_of_bonding": 3, "is_polar": false, "nearest_neighbours_Å": {"Ni–Zn": 2.67, "Sc–Ni": 2.67, "Sc–Pd": 2.67}, "neighbours": {"Sc": "4 Ni at 2.67 Å, 4 Pd at 2.67 Å and 6 Zn at 3.08 Å", "Ni": "4 Sc at 2.67 Å, 4 Zn at 2.67 Å and 6 Pd at 3.08 Å", "Pd": "4 Sc at 2.67 Å, 4 Zn at 2.67 Å and 6 Ni at 3.08 Å", "Zn": "4 Ni at 2.67 Å, 4 Pd at 2.67 Å and 6 Sc at 3.08 Å"}, "lowest_mixture_of_other_formulas": [{"formula": "ScPd2Zn", "space_group": "I4/mmm", "share_of_atoms": 0.5, "formation_energy_eV_per_atom": -0.81, "structure_is_from": "OQMD"}, {"formula": "Sc3Ni6Zn2", "space_group": "Im-3m", "share_of_atoms": 0.393, "formation_energy_eV_per_atom": -0.463, "structure_is_from": "Alexandria"}, {"formula": "ScNi2Zn3", "space_group": "Imm2", "share_of_atoms": 0.107, "formation_energy_eV_per_atom": -0.379, "structure_is_from": "our own calculations"}], "energy_above_that_mixture_meV_per_atom": 61}, "notes_on_the_results": {"notes": ["The formation energy is relative to hcp Sc (ferromagnetic in r²SCAN, unlike the real metal; the moments lower that metal by about 40 meV per Sc atom), ferromagnetic fcc Ni, fcc Pd (ferromagnetic in r²SCAN, unlike the real metal; the moments lower that metal by about 10 meV per Pd atom) and hcp Zn.", "No lower state came from starting with parallel or opposed spins. The first, coarse run had moments, which died in the relaxation."]}, "run_times": {"relaxation_and_ground_state": ["The learned potential PET-OMat, first guess at the structure, which DFT may not use (4 atoms): 8 s on 4 vCPUs (AMD EPYC).", "r²SCAN single point, 7 runs: from 5 s (4 atoms, 8×8×8 k-mesh, light settings) to 18 s (8 atoms, 256 k-points, spin-polarised, light settings) on 4 vCPUs (AMD EPYC), summing to 68 s.", "r²SCAN relaxation, 3 runs (4 atoms): from 12 s (9×9×9 k-mesh, spin-polarised, 4 steps) to 15 s (15×15×15 k-mesh, 4 steps) on 4 vCPUs (AMD EPYC), summing to 39 s.", "r²SCAN single point with band energies (4 atoms, 9×9×9 k-mesh, bands at 132 k-points): 10 s on 4 vCPUs (AMD EPYC).", "Together these used 8.3 vCPU-minutes."]}}